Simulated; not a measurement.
{"formula": "C6H16I4N2Pb", "space_group": "P2_1/c", "property": "lattice thermal conductivity", "of": {"temperature_K": 300}, "method": {"name": "the phonons' Boltzmann equation by relaxation times, with three-phonon and isotope scattering, and wave-like tunnelling between branches, on forces from r²SCAN+rVV10", "program": "The DFT code and phono3py 4.13, with our own scripts for the force constants", "known_error": "In our tests near 300 K, some in PBEsol, crystals that were too anharmonic for this method or had imaginary modes came out at 0.3 to 4 times the measured value."}, "notes": ["Hydrogen's zero-point motion is large, and its effect on the force constants is left out. An element's sites are numbered in the order in which the structure lists them.", "Wavevectors q are in the reciprocal axes of the conventional cell.", "The vibrations are calculated without spin–orbit coupling, which can shift them with such heavy atoms.", "The remaining notes are on the crystal's structure and ground state.", "Without spin–orbit coupling, the gap in r²SCAN+rVV10 of a halide of Tl or Pb is typically about 10% too narrow.", "With spin–orbit coupling a gap in r²SCAN+rVV10 is usually too narrow, so it needn't be nearer the real one than the gap without."], "caution": "Some of these results are doubtful; see the notes after them.", "structure": {"cell": {"a": 11.806, "b": 8.945, "c": 8.602, "beta": 109.72}, "sites": [["N", "4e", 0.2418, 0.0369, 0.6758], ["H", "4e", 0.1811, 0.531, 0.0906], ["H", "4e", 0.2182, 0.4565, 0.2809], ["H", "4e", 0.235, 0.1442, 0.6276], ["H", "4e", 0.3014, 0.7476, 0.7065], ["H", "4e", 0.3303, 0.6138, 0.9695], ["H", "4e", 0.4298, 0.0538, 0.8052], ["H", "4e", 0.4899, 0.5865, 0.0904], ["H", "4e", 0.4606, 0.7266, 0.3285], ["Pb", "2a", 0, 0, 0], ["C", "4e", 0.3657, 0.5196, 0.2193], ["C", "4e", 0.3817, 0.6846, 0.2325], ["C", "4e", 0.3989, 0.6015, 0.0898], ["I", "4e", 0.0525, 0.6946, 0.8339], ["I", "4e", 0.2779, 0.0854, 0.0983]], "relaxed_in": "r²SCAN+rVV10", "starting_structure": "a measured one from the Crystallography Open Database"}, "values": {"conductivity_W_per_m_K": null}, "ground_state": {"method": "r²SCAN+rVV10", "program": "dft", "energy_above_hull_meV_per_atom": 134, "magnetic_order": "none"}, "notes_on_the_results": {"notes": ["The conductivity isn't settled, since the fitted force constants give imaginary phonons, among them one of 41i cm⁻¹ at q = (0, 0, 1/3) (in the Brillouin zone of P2_1/c), with 59% of its kinetic energy on C (30% on C3 and 25% on C2), 21% on H and 15% on I (13% on I2), so the crystal is probably unstable at 0 K in this method.", "With the imaginary modes simply left out, phono3py gives 1.3 W/(m K) at 300 K, as a mean over directions, with principal values from 0.86 to 1.9. That is by relaxation times and tunnelling, and without four-phonon scattering. It may be far off, and counts as no value. In our test in DFT, five real crystals with modes of up to 110i cm⁻¹ came out at 0.3 to 1.9 times their measured conductivities.", "Its harmonic spectrum, by frozen waves, leaves it unsettled whether any mode is imaginary. The lowest came out at 18i cm⁻¹ at q = (1/3, 0, 1/3).", "The remaining notes are on the crystal's structure and ground state.", "The ground state's band edges weren't searched for again with spin–orbit coupling, so its gap with that may be too wide."]}, "run_times": {"this_property": ["Drawing of randomly displaced supercells: 10 s on 4 vCPUs (AMD EPYC).", "r²SCAN+rVV10 single point, 74 runs: from 9 s (174 atoms, 1 k-point) to 79 s (290 atoms, 4 k-points) on 16 vCPUs, summing to 38 min.", "r²SCAN DFPT permittivity and Born charges with their ground state (58 atoms, 24 k-points, further k-points of its own for the field's response): 3.5 min on 16 vCPUs (Intel Xeon).", "phono3py, harmonic phonons, after a fit of force constants to given forces (58 atoms, 75 q-points): 20 min on 32 vCPUs (AMD EPYC).", "phono3py, phonon Boltzmann transport by relaxation times with three-phonon scattering, after a fit of force constants to given forces (58 atoms, 75 q-points): 26 min on 32 vCPUs (Intel Xeon).", "Together these used 35 vCPU-hours."]}}